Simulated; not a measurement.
{"formula": "CaTa2O6", "space_group": "C2/m", "property": "Seebeck coefficient against doping and temperature", "of": {"carriers": "holes"}, "method": {"name": "Boltzmann equation at a constant relaxation time, on HSE06's bands with spin–orbit coupling, as our own script fitted them to its levels and r²SCAN's", "program": "The DFT code and BoltzTraP2 26.3.1", "known_error": "In our only tests with gaps over 1 eV in r²SCAN, on three oxides and TiCoSb, whose gaps reach 2.2 eV, it fell short of all 14 measured coefficients, typically by a third."}, "notes": ["BoltzTraP2 interpolated the bands from 369 k-points that symmetry leaves distinct, and misses further points near the edges by about 1 meV.", "Each mass is that of one parabolic band with as many holes and the same conductivity or Seebeck coefficient.", "While one sign of carrier conducts, the coefficient depends on how the relaxation time changes with energy, and not on its length. The second set of values has scattering in proportion to the density of states, which in doped crystals missed measurements by more, nearly always falling short, and sometimes had the wrong sign.", "Doping only moves the Fermi level in the static crystal's bands, which is crude at 10²¹ per cm³. Phonon drag and polarons are left out, and whether the crystal can be so doped or so heated isn't calculated.", "The remaining notes are on the crystal's structure and ground state.", "In a wide-gap oxide of Ti, V, Nb, Ta, Mo or W, the gap in r²SCAN is typically 0 to 15% below the measured edge of absorption, by our tests."], "caution": "Some of these results are doubtful; see the notes after them.", "structure": {"cell": {"a": 9.976, "b": 3.817, "c": 7.241, "beta": 116.1}, "sites": [["Ca", "2a", 0, 0, 0], ["Ta", "4i", 0.1785, 0, 0.626], ["O", "4i", 0.0158, 0, 0.6862], ["O", "4i", 0.2995, 0, 0.4336], ["O", "4i", 0.3369, 0, 0.8786]], "relaxed_in": "r²SCAN", "starting_structure": "a calculated one from the Alexandria database"}, "values": {"net_doping_per_cm3": [1e+18, 1e+19, 1e+20, 1e+21], "seebeck_coefficient_microvolt_per_K": {"300 K": [636, 439, 249, 115], "600 K": [770, 572, 376, 200], "900 K": [837, 638, 441, 250]}, "seebeck_coefficient_with_scattering_by_density_of_states_microvolt_per_K": {"300 K": [564, 366, 176, 22], "600 K": [671, 472, 276, 96], "900 K": [742, 544, 347, 158]}, "seebeck_coefficient_by_axis_microvolt_per_K": {"best conducting": {"300 K": [633, 436, 246, 112], "600 K": [768, 570, 374, 198], "900 K": [833, 635, 438, 247]}, "second": {"300 K": [642, 444, 254, 116], "600 K": [767, 569, 373, 193], "900 K": [827, 629, 431, 239]}, "third": {"300 K": [648, 451, 262, 143], "600 K": [831, 634, 439, 266], "900 K": [924, 726, 529, 338]}}, "conductivity_over_relaxation_time_1e18_per_ohm_m_s": {"300 K": [0.016, 0.16, 1.5, 12], "600 K": [0.01, 0.1, 1.0, 8.9], "900 K": [0.0073, 0.072, 0.72, 6.6]}, "conductivity_over_relaxation_time_by_axis_1e18_per_ohm_m_s": {"best conducting": {"300 K": [0.031, 0.31, 3.0, 23], "600 K": [0.02, 0.2, 2.0, 17], "900 K": [0.014, 0.14, 1.4, 13]}, "second": {"300 K": [0.015, 0.15, 1.4, 12], "600 K": [0.0099, 0.099, 0.97, 8.5], "900 K": [0.0067, 0.067, 0.66, 6.1]}, "third": {"300 K": [0.0014, 0.014, 0.14, 1.2], "600 K": [0.0013, 0.013, 0.13, 1.2], "900 K": [0.0012, 0.013, 0.12, 1.2]}}, "fermi_level_below_the_valence_band_top_eV": {"300 K": [-0.13, -0.07, 0.0, 0.09], "600 K": [-0.33, -0.21, -0.09, 0.04], "900 K": [-0.57, -0.39, -0.21, -0.02]}, "conductivity_mass_in_electron_masses": {"300 K": [1.8, 1.8, 1.9, 2.3], "600 K": [2.7, 2.7, 2.8, 3.2], "900 K": [3.9, 3.9, 3.9, 4.2]}, "seebeck_mass_in_electron_masses": {"300 K": [3.0, 3.0, 3.1, 4.3], "600 K": [4.3, 4.3, 4.3, 4.8], "900 K": [4.8, 4.8, 4.8, 4.9]}, "highest_power_factor_over_relaxation_time_1e10_W_per_m_K2_s": {"300 K": 16, "600 K": 35, "900 K": 42}, "doping_at_that_power_factor_per_cm3": {"300 K": 1e+21, "600 K": 1e+21, "900 K": 1e+21}, "seebeck_coefficient_at_that_power_factor_microvolt_per_K": {"300 K": 115, "600 K": 200, "900 K": 250}, "gap_of_these_bands_eV": 5.86}, "ground_state": {"method": "r²SCAN", "program": "dft", "energy_above_hull_meV_per_atom": 46, "magnetic_order": "none"}, "notes_on_the_results": {"notes": ["The bands are r²SCAN's, corrected by a fit to HSE06's own levels at 56 k-points. Near the edges the fit misses a point that is left out of it by about 3 meV, on average.", "The bands have a gap of 5.86 eV, against a gap of 4.74 eV in r²SCAN with spin–orbit coupling.", "Within 0.3 eV of their top, the valence bands have maxima at the zone-boundary point k = (1, 0, 0) (one valley) and at a point near k = (1, 0.24, 0) (2 valleys, 0.19 eV lower). Here k is in the reciprocal axes of the conventional cell. Valleys with a barrier of under 15 meV between them count as one.", "The values without an axis are for grains of all orientations side by side. In so low a symmetry the axes are the conductivity's principal ones, which are found anew at each doping and temperature. It can conduct under 5% as well along the third as it does at best, so the coefficient there is of little use.", "The highest power factor is sought among the dopings of 10¹⁷ to 10²¹ per cm³ that give the coefficient the carriers' own sign, and leave the Fermi level within 0.5 eV of the gap. At 300, 600 and 900 K it is still rising at one of those limits.", "The remaining notes are on the crystal's structure and ground state.", "The crystal lies 46 meV per atom above another structure of this formula, a measured one (COD 9012587) in space group Pnma."]}, "run_times": {"this_property": ["r²SCAN+SOC single point with band energies, 6 runs (9 atoms, 72 k-points): from 7 s (bands at 30 k-points) to 22 s (bands at 140 k-points) on 16 vCPUs (AMD EPYC), summing to 78 s.", "Gaussian-process model of a hybrid's correction to the bands, 3 runs: 2 s each on 4 vCPUs (AMD EPYC), summing to 6 s.", "HSE06+SOC single point with band energies, 2 runs (9 atoms, 50 k-points, light settings): 44 s (bands at 17 k-points) and 45 s (bands at 21 k-points) on 16 vCPUs (AMD EPYC).", "BoltzTraP2, band interpolation and Boltzmann transport (9 atoms, 10 bands, 369 irreducible k-points): 11 s on 4 vCPUs (AMD EPYC).", "BoltzTraP2, band interpolation and search for valleys (9 atoms, 10 bands, 369 irreducible k-points): 6 s on 4 vCPUs (AMD EPYC).", "Together these used 46 vCPU-minutes."]}}